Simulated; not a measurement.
{"material": "amorphous SiO₂/largely crystalline HfO₂ with an oxide layer of 75% Ti and 25% Bi", "family": "dipole layers between amorphous silica and largely crystalline hafnia", "design": {"dopant": "Ti", "codopant": "Bi", "share": 25}, "added_cations_1e14_per_cm2": {"Bi": 1.81, "Ti": 5.44}, "method": "Learned potentials made this structure. NEP89 quenched the two films, and PET-MAD relaxed them, and then, with every mass set to 25 u, melted the middle of the stack at 5000 K, held it at 3200 K for 4.5 ps, cooled it to 1400 K in 9 ps and then to 100 K, and relaxed it. r²SCAN at 500 eV (PAW, Γ point, dipole correction) then relaxed it for up to 12 steps, towards 0.12 eV/Å. Atoms tagged 0 stayed where the potentials put them, and those tagged 2 moved as one body. The undoped stacks' and crystalline oxides' values were calculated beforehand in the DFT code, with the same PAW files. A threshold shift is the vacuum step of a blank, which is the same stack with a layer of HfO₂, less this stack's.", "check_against_measurements": "This method missed its check: for six elements, differences between mean shifts were 0.32 V off, where 0.25 was allowed and predicting no change gives 0.44. That supports a large change's direction, and not its size. The other quantities are unchecked. No measured shift was compared for Bi. Measured with Ti alone, in other stacks: about +0.25 V for 1 nm of its oxide (Maeng et al., Applied Physics Letters 96, 082905, 2010).", "limits": "There is no silicon channel, gate metal or fixed charge, and the layer was put at the interface by hand. The potentials have no explicit long-range electrostatics. PET-MAD's energies favour large dipoles more than r²SCAN's do, so it probably exaggerates differences between layers. The slab's free faces can set its gap. The melt's height is fixed by an assumed volume for each oxide, which the added thickness mostly repeats.", "note": "This is one small glass. Its step scatters from glass to glass by 0.6 to 1.2 V, depending on the layer, so only the mean of many is a prediction. A state's shares are as the DFT code divides it among the atoms, and another division would give other shares.", "zero_of_the_shifts": "The blank only adds HfO₂ to HfO₂, which should shift nothing, yet its vacuum step lies 0.26 ± 0.05 V from that of the stack with no layer, for an unknown cause. So the zero of these shifts is unsure by about that much, and those from the blank were mostly more negative than the measured ones.", "threshold_shift_of_all_cells_V": {"mean": -0.28, "standard_error": 0.057, "cells": 126, "mean_from_the_stack_with_no_layer": -0.018}, "r2SCAN": {"vacuum_step_hafnia_less_silica_eV": -0.987, "slab_gap_eV": 2.873, "highest_filled_state_shares": {"O": 0.95, "Si": 0.0, "Hf": 0.05, "Bi": 0.0, "Ti": 0.0}, "lowest_empty_state_shares": {"O": 0.21, "Si": 0.01, "Hf": 0.03, "Bi": 0.0, "Ti": 0.75}, "threshold_shift_V": -0.289, "largest_force_left_eV_per_angstrom": 0.092, "dopants": {"Bi": {"effective_coordination_number": 3.49, "oxygen_bond_angstrom": 2.166, "share_of_its_oxygens_on_Si": 0.5, "share_of_its_oxygens_on_Hf": 0.62}, "Ti": {"effective_coordination_number": 4.12, "oxygen_bond_angstrom": 1.852, "share_of_its_oxygens_on_Si": 0.35, "share_of_its_oxygens_on_Hf": 0.61}}, "Si_O_Si_bridges": 41, "oxygens_on_one_Si": 14, "O_O_bonds": 0}, "structure_from_the_learned_potentials": {"cell_angstrom": [10.5, 10.5, 29.0], "elements": "O O O O O O Si O Si Si Si O O O O O Si Si Si O O O O O O Si Si Si O O O Si O O O O Si O O O O Si O O O O Si Si O O Si Si O O Si O O O O O Si Si Si Si O O O Si O O O Si O O Hf O O Hf Hf Hf O O O Hf O O O O Hf O O O Hf O O Hf O O O O Hf O Hf O O Hf O O O O O O Hf Hf Hf O Hf Hf O O O Hf Hf O Hf O O O Hf O Hf O O O O O O O O Hf Hf O O Hf O O O Bi O O Ti Ti Ti O O O Ti O O O Ti O O O O Bi Ti", "tags": "01000110010010111010110110011101111010000110111101110000110000011010101022221112112112212212212122211122122221112211111112221112121121212122221111111111111111111111111", "positions_angstrom": [[2.609, 7.785, 8.15], [1.323, 5.672, 9.089], [5.663, 5.964, 8.367], [4.306, 8.141, 6.202], [8.296, 1.01, 6.038], [6.814, 7.672, 11.976], [9.811, 1.571, 12.284], [8.242, 5.737, 7.362], [5.286, 4.387, 8.301], [8.745, 3.865, 11.125], [10.488, 8.053, 6.316], [6.395, 3.799, 7.292], [3.974, 6.553, 16.475], [2.153, 3.563, 5.582], [5.263, 3.655, 9.719], [9.794, 9.463, 10.2], [2.319, 1.944, 12.649], [8.825, 5.439, 5.876], [1.284, 7.287, 8.944], [3.838, 4.085, 7.639], [3.741, 1.398, 8.745], [0.841, 1.313, 12.83], [0.274, 1.742, 5.872], [7.602, 2.918, 10.485], [3.169, 5.896, 13.034], [6.728, 1.001, 6.369], [0.624, 3.317, 6.116], [1.908, 4.917, 13.36], [7.822, 6.952, 9.631], [9.887, 1.466, 10.655], [6.477, 1.127, 7.997], [5.181, 0.634, 8.856], [8.903, 0.386, 12.918], [9.282, 2.391, 17.79], [3.005, 1.375, 11.306], [6.797, 8.0, 7.386], [0.785, 4.171, 9.187], [1.538, 8.068, 5.798], [9.853, 0.628, 8.066], [2.889, 5.972, 6.127], [6.051, 10.086, 5.945], [9.96, 6.548, 13.402], [1.444, 0.408, 9.512], [4.785, 4.361, 5.222], [2.208, 3.52, 12.594], [1.841, 3.08, 9.768], [2.506, 1.607, 9.768], [10.304, 0.338, 9.561], [9.567, 6.902, 5.578], [9.91, 4.199, 10.053], [8.663, 2.502, 16.265], [7.948, 6.816, 11.229], [9.976, 4.324, 5.546], [4.895, 9.647, 8.266], [7.15, 6.618, 8.179], [6.222, 2.207, 5.385], [1.438, 7.76, 10.464], [0.423, 7.675, 13.989], [7.487, 4.775, 5.113], [0.604, 3.731, 7.67], [3.409, 4.463, 6.105], [5.507, 8.925, 6.948], [6.265, 3.812, 5.671], [6.037, 2.611, 10.683], [0.401, 5.327, 12.92], [0.049, 7.833, 7.968], [5.412, 7.014, 14.493], [2.859, 7.511, 6.566], [9.389, 7.29, 11.987], [9.984, 9.557, 5.967], [4.081, 9.46, 15.966], [9.77, 0.587, 6.459], [8.872, 3.669, 21.873], [1.879, 8.92, 21.88], [7.122, 10.333, 22.358], [3.622, 1.274, 23.887], [9.924, 7.402, 19.35], [0.345, 8.728, 15.854], [1.794, 3.361, 19.741], [5.374, 2.421, 23.461], [0.165, 4.918, 20.111], [1.849, 4.658, 18.147], [3.628, 8.965, 23.838], [6.88, 6.022, 18.725], [10.324, 6.757, 16.714], [1.876, 6.198, 22.07], [7.125, 6.524, 23.883], [9.146, 9.49, 15.387], [7.124, 5.083, 22.357], [1.875, 3.67, 21.876], [3.543, 2.295, 19.931], [5.377, 3.667, 21.874], [3.624, 10.333, 22.362], [7.231, 7.608, 19.878], [8.874, 8.918, 21.877], [5.49, 8.086, 16.427], [0.126, 6.524, 23.885], [5.373, 0.946, 22.073], [7.125, 1.275, 23.883], [10.475, 10.174, 20.21], [3.479, 5.84, 18.377], [5.119, 3.786, 14.844], [8.873, 2.421, 23.458], [3.626, 3.716, 23.832], [3.621, 4.862, 20.192], [1.876, 7.669, 23.463], [1.875, 0.948, 22.072], [0.124, 1.276, 23.885], [3.626, 6.522, 23.883], [5.282, 1.819, 18.225], [2.01, 7.147, 18.69], [5.362, 4.69, 18.274], [0.124, 10.334, 22.361], [3.625, 5.083, 22.357], [8.875, 8.936, 19.826], [7.187, 6.78, 16.78], [5.32, 3.282, 19.742], [4.063, 5.456, 14.793], [7.126, 4.775, 20.274], [8.785, 6.213, 14.436], [9.421, 1.703, 15.087], [5.375, 7.67, 23.459], [1.874, 2.42, 23.461], [0.124, 8.966, 23.836], [5.512, 8.857, 19.801], [3.884, 9.991, 20.101], [5.946, 9.601, 17.879], [8.874, 0.945, 22.07], [0.038, 0.779, 18.541], [5.373, 8.918, 21.874], [7.052, 0.828, 18.282], [7.048, 10.181, 20.204], [5.375, 6.195, 22.068], [1.699, 1.896, 18.233], [7.122, 8.966, 23.833], [0.89, 9.879, 17.363], [7.124, 3.717, 23.835], [5.065, 7.3, 18.56], [0.122, 3.717, 23.832], [0.124, 5.085, 22.358], [8.875, 7.67, 23.462], [8.875, 6.197, 22.071], [8.711, 5.146, 18.211], [8.936, 3.622, 19.69], [5.706, 1.038, 10.35], [8.398, 4.034, 15.89], [6.639, 9.183, 14.834], [3.462, 0.649, 18.303], [2.178, 4.724, 14.951], [7.281, 2.368, 19.621], [5.221, 2.333, 13.798], [8.166, 0.341, 14.652], [8.711, 5.811, 16.239], [5.478, 2.966, 12.151], [4.274, 9.197, 13.104], [3.392, 1.453, 13.844], [5.881, 8.365, 13.408], [8.001, 5.235, 11.597], [8.771, 10.188, 18.221], [1.698, 9.694, 14.638], [0.486, 6.223, 18.577], [7.387, 1.451, 16.373], [9.288, 3.094, 12.461], [10.49, 2.363, 20.012], [6.481, 1.166, 14.004], [0.548, 8.964, 11.826], [3.379, 10.045, 14.444]]}, "structure_after_r2SCAN": {"cell_angstrom": [10.5, 10.5, 29.0], "elements": "O O O O O O Si O Si Si Si O O O O O Si Si Si O O O O O O Si Si Si O O O Si O O O O Si O O O O Si O O O O Si Si O O Si Si O O Si O O O O O Si Si Si Si O O O Si O O O Si O O Hf O O Hf Hf Hf O O O Hf O O O O Hf O O O Hf O O Hf O O O O Hf O Hf O O Hf O O O O O O Hf Hf Hf O Hf Hf O O O Hf Hf O Hf O O O Hf O Hf O O O O O O O O Hf Hf O O Hf O O O Bi O O Ti Ti Ti O O O Ti O O O Ti O O O O Bi Ti", "tags": "01000110010010111010110110011101111010000110111101110000110000011010101022221112112112212212212122211122122221112211111112221112121121212122221111111111111111111111111", "positions_angstrom": [[2.609, 7.785, 8.15], [1.33, 5.678, 9.09], [5.663, 5.964, 8.367], [4.306, 8.141, 6.202], [8.296, 1.01, 6.038], [6.906, 7.684, 12.018], [9.876, 1.607, 12.322], [8.242, 5.737, 7.362], [5.286, 4.387, 8.301], [8.757, 3.858, 11.109], [10.488, 8.053, 6.316], [6.395, 3.799, 7.292], [4.113, 6.624, 16.552], [2.153, 3.563, 5.582], [5.288, 3.643, 9.714], [9.791, 9.46, 10.188], [2.389, 2.008, 12.674], [8.825, 5.439, 5.876], [1.286, 7.291, 8.946], [3.838, 4.085, 7.639], [3.752, 1.399, 8.757], [0.902, 1.413, 12.898], [0.274, 1.742, 5.872], [7.646, 2.89, 10.444], [3.243, 5.987, 13.15], [6.728, 1.001, 6.369], [0.624, 3.317, 6.116], [2.021, 4.951, 13.448], [7.827, 6.949, 9.633], [9.958, 1.448, 10.698], [6.477, 1.127, 7.997], [5.188, 0.629, 8.861], [8.973, 0.433, 12.983], [9.42, 2.497, 17.833], [3.01, 1.391, 11.318], [6.797, 8.0, 7.386], [0.8, 4.173, 9.185], [1.538, 8.068, 5.798], [9.853, 0.628, 8.066], [2.889, 5.972, 6.127], [6.051, 10.086, 5.945], [10.022, 6.585, 13.433], [1.459, 0.405, 9.499], [4.785, 4.361, 5.222], [2.338, 3.592, 12.611], [1.854, 3.083, 9.767], [2.514, 1.607, 9.777], [10.318, 0.335, 9.561], [9.567, 6.902, 5.578], [9.931, 4.2, 10.056], [8.782, 2.604, 16.317], [7.991, 6.8, 11.233], [9.976, 4.324, 5.546], [4.895, 9.647, 8.266], [7.15, 6.618, 8.179], [6.222, 2.207, 5.385], [1.451, 7.777, 10.463], [0.425, 7.791, 13.967], [7.487, 4.775, 5.113], [0.604, 3.731, 7.67], [3.409, 4.463, 6.105], [5.507, 8.925, 6.948], [6.265, 3.812, 5.671], [6.079, 2.602, 10.668], [0.498, 5.353, 13.061], [0.049, 7.833, 7.968], [5.531, 7.07, 14.567], [2.859, 7.511, 6.566], [9.458, 7.232, 11.966], [9.984, 9.557, 5.967], [4.205, 9.538, 16.012], [9.77, 0.587, 6.459], [9.025, 3.835, 21.954], [2.032, 9.086, 21.961], [7.275, 10.499, 22.44], [3.775, 1.44, 23.969], [10.047, 7.552, 19.351], [0.462, 8.827, 15.876], [1.936, 3.494, 19.833], [5.527, 2.587, 23.542], [0.307, 5.077, 20.182], [2.002, 4.777, 18.23], [3.78, 9.131, 23.92], [7.025, 6.166, 18.8], [10.449, 6.863, 16.732], [2.028, 6.364, 22.152], [7.278, 6.69, 23.964], [9.265, 9.609, 15.472], [7.276, 5.249, 22.438], [2.027, 3.836, 21.957], [3.699, 2.456, 20.016], [5.53, 3.833, 21.956], [3.776, 10.499, 22.443], [7.374, 7.757, 19.942], [9.026, 9.084, 21.958], [5.62, 8.199, 16.496], [0.278, 6.69, 23.966], [5.525, 1.112, 22.154], [7.277, 1.441, 23.964], [10.63, 10.316, 20.269], [3.616, 5.976, 18.467], [5.24, 3.847, 14.869], [9.026, 2.587, 23.54], [3.778, 3.882, 23.914], [3.78, 5.028, 20.279], [2.029, 7.835, 23.544], [2.027, 1.114, 22.153], [0.276, 1.442, 23.967], [3.779, 6.688, 23.965], [5.44, 1.962, 18.323], [2.13, 7.28, 18.731], [5.515, 4.826, 18.36], [0.277, 10.5, 22.442], [3.777, 5.249, 22.438], [9.028, 9.077, 19.914], [7.326, 6.91, 16.852], [5.478, 3.434, 19.834], [4.177, 5.515, 14.877], [7.274, 4.93, 20.352], [8.849, 6.282, 14.479], [9.513, 1.819, 15.112], [5.528, 7.836, 23.54], [2.027, 2.586, 23.542], [0.276, 9.132, 23.918], [5.663, 8.998, 19.88], [4.048, 10.16, 20.179], [6.082, 9.733, 17.949], [9.027, 1.111, 22.152], [0.183, 0.899, 18.588], [5.525, 9.084, 21.955], [7.201, 0.96, 18.377], [7.194, 10.332, 20.276], [5.528, 6.361, 22.15], [1.852, 2.012, 18.348], [7.274, 9.132, 23.914], [0.999, 10.012, 17.354], [7.277, 3.883, 23.916], [5.195, 7.435, 18.646], [0.274, 3.883, 23.913], [0.277, 5.251, 22.439], [9.028, 7.836, 23.543], [9.028, 6.363, 22.152], [8.853, 5.275, 18.275], [9.084, 3.764, 19.774], [5.724, 1.032, 10.351], [8.475, 4.136, 15.97], [6.773, 9.232, 14.902], [3.627, 0.79, 18.384], [2.326, 4.699, 15.026], [7.44, 2.511, 19.711], [5.306, 2.398, 13.821], [8.25, 0.431, 14.728], [8.823, 5.916, 16.302], [5.577, 2.973, 12.152], [4.424, 9.246, 13.154], [3.481, 1.514, 13.848], [6.017, 8.398, 13.474], [7.993, 5.215, 11.579], [8.91, 10.306, 18.3], [1.845, 9.708, 14.628], [0.611, 6.342, 18.624], [7.521, 1.535, 16.437], [9.304, 3.115, 12.455], [10.624, 2.511, 20.078], [6.519, 1.195, 14.098], [0.561, 8.985, 11.818], [3.521, 10.112, 14.471]]}, "run_times": ["melt and quench of 2 cells with the learned potential PET-MAD, 64 runs (167 atoms): 2,158 to 6,281 s each on 4 vCPUs (AMD EPYC, Intel Xeon).", "r²SCAN relaxation, 128 runs (167 atoms): 103 to 1,185 s each on 16 vCPUs (AMD EPYC, Intel Xeon).", "HSE06 single point, 4 runs (167 atoms): 488 to 725 s each on 16 vCPUs (AMD EPYC, Intel Xeon)."]}